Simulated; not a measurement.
{"formula": "Ca2NiOsO6", "space_group": "P2_1/c", "property": "plasma frequency and Fermi velocity", "method": {"name": "r²SCAN+U (U = 2.4 eV on Ni)", "program": "The DFT code and BoltzTraP2 26.3.1", "known_error": "In our tests on 28 metals, its plasma frequencies missed the measured ones by 13% in the median and were mostly too high, most of all in the magnets Fe and FeSn, at 1.7 and 2.6 times the measured."}, "notes": ["BoltzTraP2 interpolated the bands from 660 irreducible k-points. The sums over the Fermi surface are at 300 K, without spin–orbit coupling. The plasma frequency is Drude's, unscreened. All electrons are taken to have one mean free path λ, which isn't calculated. Correlations that make electrons heavier are left out.", "These figures depend on the U, and this method can leave a real Mott insulator metallic.", "These are the figures of the magnetic order that is given, and can change much with that order.", "The remaining notes are on the crystal's structure and ground state.", "The magnetic orders were compared without spin–orbit coupling, which is strong on Os, and can change which is lowest.", "r²SCAN+U can choose the wrong magnetic order, or give one to a crystal that really has none."], "caution": "Some of these results are doubtful; see the notes after them.", "structure": {"cell": {"a": 5.352, "b": 5.558, "c": 9.274, "beta": 124.7}, "sites": [["Ca", "4e", 0.2327, 0.0592, 0.7483], ["Ni", "2a", 0, 0, 0], ["Os", "2d", 0.5, 0, 0.5], ["O", "4e", 0.1594, 0.194, 0.4508], ["O", "4e", 0.2677, 0.7116, 0.4524], ["O", "4e", 0.3522, 0.0278, 0.2582]], "relaxed_in": "r²SCAN+U (U = 2.4 eV on Ni)", "starting_structure": "a calculated one from the Materials Project"}, "values": {"plasma_frequency_eV": 0.52, "rms_fermi_velocity_1e5_m_per_s": 0.75, "resistivity_times_mean_free_path_1e-16_ohm_m2": 150, "lowest_plasma_frequency_eV": 0.4, "highest_plasma_frequency_eV": 0.6, "resistivity_times_mean_free_path_along_best_axis_1e-16_ohm_m2": 118, "resistivity_times_mean_free_path_along_worst_axis_1e-16_ohm_m2": 237, "spin_polarisation_of_current_percent": 100}, "ground_state": {"method": "r²SCAN+U", "program": "dft", "energy_above_hull_meV_per_atom": 0, "magnetic_order": "ferrimagnetic"}, "notes_on_the_results": {"notes": ["The plasma frequency is 0.60 eV along c, 0.54 along b and 0.40 normal to the bc plane, with a root mean square of 0.52.", "The resistivity times λ is 118 × 10⁻¹⁶ Ω m² along c, 138 along b and 237 normal to the bc plane, with a harmonic mean of 150.", "The mean plasma frequency is 0.00 eV for the spin of the positive moments and 0.52 eV for the spin of the negative moments, which add in squares. In these sums the two spins have 0.00 and 0.21 states per eV and atom. With one relaxation time, the current's spin polarisation is 100%, in favour of the spin of the negative moments.", "In this method it has few carriers, whose number rests on a slight overlap of the bands, so these figures are only rough.", "The remaining notes are on the crystal's structure and ground state.", "The crystal comes out as a metal with its U, which suits insulators: a U favours moments, and an order of charges or orbitals that would open a gap can be missed.", "Spin–orbit coupling takes the ground state's density of states at the Fermi level from 0.24 to 0.15 per eV per atom."]}, "run_times": {"this_property": ["r²SCAN+U single point with band energies, 6 runs (20 atoms, 392 k-points, spin-polarised): from 45 s (bands at 100 k-points) to 83 s (bands at 330 k-points) on 16 vCPUs (AMD EPYC), summing to 6.9 min.", "BoltzTraP2, band interpolation and Boltzmann transport, 3 runs (20 atoms, 6 bands): from 3 s (100 irreducible k-points) to 4 s (260 irreducible k-points) on 4 vCPUs (AMD EPYC), summing to 10 s.", "Together these used 1.9 vCPU-hours."]}}